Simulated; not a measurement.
{"material": "amorphous SiO₂/largely crystalline HfO₂ with an oxide layer of 75% Ba and 25% La", "family": "dipole layers between amorphous silica and largely crystalline hafnia", "design": {"dopant": "Ba", "codopant": "La", "share": 25}, "added_cations_1e14_per_cm2": {"Ba": 5.44, "La": 1.81}, "method": "Learned potentials made this structure. NEP89 quenched the two films, and PET-MAD relaxed them, and then, with every mass set to 25 u, melted the middle of the stack at 5000 K, held it at 3200 K for 4.5 ps, cooled it to 1400 K in 9 ps and then to 100 K, and relaxed it. r²SCAN at 500 eV (PAW, Γ point, dipole correction) then relaxed it for up to 12 steps, towards 0.12 eV/Å. Atoms tagged 0 stayed where the potentials put them, and those tagged 2 moved as one body. The undoped stacks' and crystalline oxides' values were calculated beforehand in the DFT code, with the same PAW files. A threshold shift is the vacuum step of a blank, which is the same stack with a layer of HfO₂, less this stack's.", "check_against_measurements": "This method missed its check: for six elements, differences between mean shifts were 0.32 V off, where 0.25 was allowed and predicting no change gives 0.44. That supports a large change's direction, and not its size. The other quantities are unchecked. No measured shift was compared for Ba.", "limits": "There is no silicon channel, gate metal or fixed charge, and the layer was put at the interface by hand. The potentials have no explicit long-range electrostatics. PET-MAD's energies favour large dipoles more than r²SCAN's do, so it probably exaggerates differences between layers. The slab's free faces can set its gap. The melt's height is fixed by an assumed volume for each oxide, which the added thickness mostly repeats.", "note": "This is one small glass. Its step scatters from glass to glass by 0.6 to 1.2 V, depending on the layer, so only the mean of many is a prediction. A state's shares are as the DFT code divides it among the atoms, and another division would give other shares.", "zero_of_the_shifts": "The blank only adds HfO₂ to HfO₂, which should shift nothing, yet its vacuum step lies 0.26 ± 0.05 V from that of the stack with no layer, for an unknown cause. So the zero of these shifts is unsure by about that much, and those from the blank were mostly more negative than the measured ones.", "threshold_shift_of_all_cells_V": {"mean": -1.266, "standard_error": 0.076, "cells": 128, "mean_from_the_stack_with_no_layer": -1.001}, "r2SCAN": {"vacuum_step_hafnia_less_silica_eV": -0.378, "slab_gap_eV": 3.91, "highest_filled_state_shares": {"O": 0.94, "Si": 0.0, "Hf": 0.04, "Ba": 0.01, "La": 0.0}, "lowest_empty_state_shares": {"O": 0.62, "Si": 0.09, "Hf": 0.02, "Ba": 0.18, "La": 0.09}, "threshold_shift_V": -1.005, "largest_force_left_eV_per_angstrom": 0.101, "dopants": {"Ba": {"effective_coordination_number": 5.78, "oxygen_bond_angstrom": 2.726, "share_of_its_oxygens_on_Si": 0.65, "share_of_its_oxygens_on_Hf": 0.46}, "La": {"effective_coordination_number": 5.46, "oxygen_bond_angstrom": 2.439, "share_of_its_oxygens_on_Si": 0.0, "share_of_its_oxygens_on_Hf": 1.0}}, "Si_O_Si_bridges": 43, "oxygens_on_one_Si": 10, "O_O_bonds": 0}, "structure_from_the_learned_potentials": {"cell_angstrom": [10.5, 10.5, 30.0], "elements": "O O O O O O O O Si O Si O O O Si O Si O O Si O Si O O Si Si Si O O O Si O O O Si O Si O O O Si O O O O O O O O Si Si Si Si O Si O O O O Si O O Si O Si O Si O O O Si Si Hf O O Hf Hf O O O O Hf O O O O O Hf O Hf O O O O Hf O O Hf O Hf O Hf O O O O O O Hf O O O O Hf Hf Hf O Hf O O Hf O O O Hf O Hf O O O Hf Hf O O Hf O Hf O O O Hf O Hf O O O Ba O O Ba O La O Ba Ba O Ba La O Ba O", "tags": "00101010110110110010100000011110010101010110100010100010111100111010101121212222121221211112112121121212221122221211212211212212212211211112121111111111111111111", "positions_angstrom": [[5.346, 7.885, 5.729], [6.791, 5.822, 6.13], [6.477, 10.201, 10.441], [0.037, 2.566, 6.945], [5.821, 6.196, 12.27], [3.437, 4.273, 8.364], [8.304, 5.684, 12.915], [1.665, 0.792, 5.977], [3.686, 9.081, 11.443], [7.645, 1.947, 10.529], [1.586, 2.216, 6.739], [7.44, 5.103, 10.298], [10.421, 8.211, 11.479], [2.336, 8.826, 7.476], [7.719, 0.504, 9.773], [1.786, 3.558, 10.201], [7.77, 0.373, 6.578], [4.191, 5.452, 6.106], [6.531, 3.734, 12.248], [1.474, 7.513, 7.952], [5.563, 1.369, 12.155], [8.383, 5.905, 6.399], [7.542, 0.557, 8.174], [5.347, 9.317, 7.926], [9.937, 8.491, 6.189], [5.214, 8.133, 9.04], [2.143, 9.734, 6.114], [0.326, 3.582, 12.426], [5.119, 8.86, 12.228], [3.949, 8.612, 9.927], [9.27, 9.319, 11.697], [5.153, 6.782, 8.125], [8.458, 3.424, 8.265], [5.728, 4.717, 15.474], [2.932, 2.97, 9.179], [3.265, 0.143, 11.629], [5.375, 6.476, 6.528], [7.837, 8.608, 12.093], [8.534, 5.994, 8.025], [2.483, 8.111, 11.959], [9.028, 3.075, 6.767], [7.859, 1.719, 13.206], [9.958, 4.735, 9.97], [8.937, 9.77, 6.279], [1.239, 5.834, 11.629], [9.098, 7.178, 5.653], [3.725, 9.862, 5.674], [1.899, 6.135, 7.172], [9.052, 10.202, 10.337], [8.52, 4.809, 9.135], [6.462, 8.808, 11.278], [2.922, 4.879, 6.933], [5.168, 9.394, 6.297], [10.449, 7.977, 7.644], [8.517, 0.49, 14.11], [0.84, 8.941, 5.41], [6.405, 7.766, 10.056], [4.539, 1.702, 17.605], [9.586, 10.236, 12.998], [3.041, 2.107, 17.111], [6.382, 10.398, 5.864], [2.355, 1.893, 8.126], [1.262, 7.374, 11.113], [4.026, 2.263, 10.157], [6.951, 2.216, 11.977], [8.192, 1.866, 6.07], [4.033, 1.63, 11.666], [2.261, 3.598, 6.142], [1.577, 7.335, 9.547], [8.988, 4.465, 5.915], [0.608, 4.334, 11.055], [7.109, 5.28, 11.929], [3.998, 2.394, 24.164], [1.522, 0.478, 20.97], [2.709, 4.147, 24.534], [5.768, 7.554, 18.996], [1.333, 4.146, 23.065], [0.21, 9.396, 22.768], [7.99, 5.889, 22.574], [7.985, 9.391, 22.573], [2.046, 5.685, 18.59], [3.995, 9.394, 24.165], [6.635, 3.718, 20.905], [5.464, 5.895, 22.767], [5.149, 7.644, 24.586], [2.976, 6.198, 15.46], [2.737, 9.394, 22.582], [0.275, 4.381, 18.92], [3.397, 2.515, 12.822], [9.227, 7.608, 17.532], [7.636, 8.676, 18.415], [7.955, 7.642, 24.526], [3.982, 1.267, 20.294], [1.389, 4.28, 20.923], [1.332, 7.647, 23.066], [2.121, 2.651, 18.382], [2.704, 0.644, 24.536], [3.736, 9.77, 20.523], [4.172, 7.276, 20.206], [4.0, 5.894, 24.162], [9.303, 0.228, 20.126], [6.584, 4.145, 23.06], [3.798, 3.922, 20.36], [10.395, 7.646, 24.59], [5.151, 4.144, 24.587], [2.707, 7.647, 24.538], [5.283, 4.237, 18.187], [0.021, 2.468, 19.737], [9.243, 9.394, 24.157], [2.74, 5.898, 22.581], [0.213, 2.396, 22.768], [5.459, 9.396, 22.77], [4.764, 7.053, 17.353], [9.245, 2.395, 24.158], [4.222, 5.108, 16.635], [2.195, 2.392, 20.418], [5.146, 0.645, 24.589], [5.384, 2.789, 19.593], [7.953, 0.647, 24.522], [10.394, 0.645, 24.586], [0.496, 9.237, 20.198], [9.8, 6.23, 18.808], [7.956, 4.147, 24.535], [6.837, 7.626, 20.97], [6.576, 0.646, 23.057], [7.987, 2.403, 22.574], [7.676, 9.541, 20.349], [0.216, 5.897, 22.773], [10.398, 4.143, 24.588], [7.157, 6.068, 19.002], [1.33, 0.646, 23.064], [9.245, 5.893, 24.16], [9.498, 1.22, 15.126], [0.106, 9.005, 18.258], [6.579, 7.646, 23.056], [2.473, 9.338, 19.159], [2.877, 5.791, 20.45], [0.211, 7.441, 16.159], [1.468, 7.573, 20.969], [2.738, 2.392, 22.582], [8.451, 6.272, 20.513], [5.461, 2.396, 22.769], [8.466, 2.352, 20.463], [6.885, 0.828, 20.972], [9.914, 3.887, 17.224], [7.418, 2.41, 18.755], [3.707, 5.116, 13.122], [8.188, 6.451, 16.252], [3.255, 3.376, 16.059], [10.258, 1.081, 17.539], [9.124, 4.366, 20.284], [2.169, 7.772, 17.195], [2.223, 0.991, 16.258], [6.629, 7.436, 14.536], [5.493, 1.855, 15.146], [5.508, 9.481, 19.654], [10.169, 5.393, 14.614], [7.537, 4.471, 17.391], [9.316, 8.112, 20.609], [1.207, 1.496, 13.794], [7.339, 10.1, 14.695]]}, "structure_after_r2SCAN": {"cell_angstrom": [10.5, 10.5, 30.0], "elements": "O O O O O O O O Si O Si O O O Si O Si O O Si O Si O O Si Si Si O O O Si O O O Si O Si O O O Si O O O O O O O O Si Si Si Si O Si O O O O Si O O Si O Si O Si O O O Si Si Hf O O Hf Hf O O O O Hf O O O O O Hf O Hf O O O O Hf O O Hf O Hf O Hf O O O O O O Hf O O O O Hf Hf Hf O Hf O O Hf O O O Hf O Hf O O O Hf Hf O O Hf O Hf O O O Hf O Hf O O O Ba O O Ba O La O Ba Ba O Ba La O Ba O", "tags": "00101010110110110010100000011110010101010110100010100010111100111010101121212222121221211112112121121212221122221211212211212212212211211112121111111111111111111", "positions_angstrom": [[5.346, 7.885, 5.729], [6.791, 5.822, 6.13], [6.503, 10.158, 10.452], [0.037, 2.566, 6.945], [5.86, 6.221, 12.179], [3.437, 4.273, 8.364], [8.343, 5.606, 12.806], [1.665, 0.792, 5.977], [3.699, 9.045, 11.433], [7.676, 1.914, 10.487], [1.586, 2.216, 6.739], [7.405, 5.077, 10.238], [10.443, 8.172, 11.407], [2.336, 8.826, 7.476], [7.729, 0.461, 9.763], [1.786, 3.554, 10.177], [7.77, 0.373, 6.578], [4.191, 5.452, 6.106], [6.492, 3.718, 12.158], [1.474, 7.513, 7.952], [5.577, 1.341, 12.078], [8.383, 5.905, 6.399], [7.542, 0.557, 8.174], [5.347, 9.317, 7.926], [9.937, 8.491, 6.189], [5.214, 8.133, 9.04], [2.143, 9.734, 6.114], [0.286, 3.524, 12.346], [5.129, 8.836, 12.214], [3.942, 8.579, 9.914], [9.279, 9.257, 11.616], [5.153, 6.782, 8.125], [8.458, 3.424, 8.265], [5.674, 4.65, 15.198], [2.932, 2.97, 9.179], [3.28, 0.105, 11.58], [5.375, 6.476, 6.528], [7.876, 8.521, 12.04], [8.534, 5.994, 8.025], [2.496, 8.072, 11.944], [9.028, 3.075, 6.767], [7.858, 1.725, 13.137], [9.966, 4.754, 9.931], [8.937, 9.77, 6.279], [1.238, 5.797, 11.602], [9.098, 7.178, 5.653], [3.725, 9.862, 5.674], [1.899, 6.135, 7.172], [9.061, 10.12, 10.241], [8.52, 4.809, 9.135], [6.483, 8.752, 11.279], [2.922, 4.879, 6.933], [5.168, 9.394, 6.297], [10.449, 7.977, 7.644], [8.519, 0.452, 13.981], [0.84, 8.941, 5.41], [6.421, 7.76, 10.017], [4.559, 1.538, 17.35], [9.588, 10.227, 12.867], [3.072, 1.934, 16.829], [6.382, 10.398, 5.864], [2.355, 1.893, 8.126], [1.282, 7.334, 11.097], [4.041, 2.236, 10.104], [6.952, 2.211, 11.911], [8.192, 1.866, 6.07], [4.048, 1.588, 11.605], [2.261, 3.598, 6.142], [1.611, 7.302, 9.532], [8.988, 4.465, 5.915], [0.595, 4.319, 11.02], [7.112, 5.254, 11.87], [4.035, 2.277, 23.81], [1.547, 0.364, 20.623], [2.746, 4.03, 24.18], [5.812, 7.453, 18.651], [1.369, 4.029, 22.71], [0.247, 9.279, 22.414], [8.027, 5.772, 22.22], [8.021, 9.274, 22.219], [2.15, 5.524, 18.225], [4.032, 9.277, 23.811], [6.677, 3.613, 20.563], [5.5, 5.778, 22.412], [5.186, 7.527, 24.231], [2.925, 6.047, 15.211], [2.773, 9.277, 22.228], [0.325, 4.275, 18.588], [3.389, 2.467, 12.74], [9.266, 7.511, 17.253], [7.662, 8.601, 18.055], [7.991, 7.526, 24.172], [4.013, 1.138, 19.994], [1.422, 4.182, 20.568], [1.368, 7.53, 22.712], [2.132, 2.477, 18.068], [2.74, 0.527, 24.182], [3.782, 9.643, 20.194], [4.218, 7.136, 19.839], [4.037, 5.777, 23.808], [9.324, 0.121, 19.811], [6.62, 4.028, 22.705], [3.829, 3.784, 20.025], [10.432, 7.53, 24.235], [5.188, 4.028, 24.233], [2.743, 7.53, 24.184], [5.325, 4.101, 17.885], [0.05, 2.368, 19.432], [9.28, 9.277, 23.803], [2.777, 5.781, 22.227], [0.25, 2.279, 22.414], [5.496, 9.279, 22.415], [4.809, 6.958, 16.997], [9.282, 2.278, 23.804], [4.189, 4.981, 16.408], [2.229, 2.269, 20.1], [5.183, 0.528, 24.235], [5.424, 2.638, 19.302], [7.99, 0.53, 24.168], [10.43, 0.528, 24.232], [0.527, 9.122, 19.901], [9.915, 6.142, 18.503], [7.993, 4.03, 24.181], [6.864, 7.511, 20.608], [6.613, 0.529, 22.703], [8.024, 2.286, 22.22], [7.693, 9.443, 19.999], [0.252, 5.78, 22.419], [10.434, 4.027, 24.234], [7.239, 5.997, 18.616], [1.367, 0.529, 22.71], [9.282, 5.776, 23.806], [9.507, 1.162, 14.991], [0.142, 8.9, 17.973], [6.616, 7.529, 22.702], [2.525, 9.225, 18.826], [2.927, 5.661, 20.109], [0.218, 7.47, 15.842], [1.511, 7.447, 20.613], [2.775, 2.275, 22.228], [8.486, 6.155, 20.172], [5.497, 2.279, 22.414], [8.511, 2.239, 20.125], [6.889, 0.731, 20.613], [9.991, 3.786, 16.887], [7.463, 2.278, 18.417], [3.767, 5.03, 12.967], [8.282, 6.304, 15.976], [3.269, 3.218, 15.803], [10.333, 0.939, 17.311], [9.126, 4.253, 19.879], [2.187, 7.713, 16.901], [2.298, 0.789, 15.977], [6.586, 7.342, 14.496], [5.52, 1.708, 14.978], [5.539, 9.367, 19.303], [10.288, 5.316, 14.46], [7.574, 4.318, 17.063], [9.334, 7.999, 20.256], [1.212, 1.43, 13.652], [7.328, 10.05, 14.512]]}, "run_times": ["melt and quench of 2 cells with the learned potential PET-MAD, 64 runs (161 atoms): 2,527 to 5,559 s each on 4 vCPUs (AMD EPYC, Intel Xeon).", "r²SCAN relaxation, 128 runs (161 atoms): 138 to 1,475 s each on 16 vCPUs (AMD EPYC, Intel Xeon).", "HSE06 single point, 4 runs (161 atoms): 414 to 770 s each on 16 vCPUs (AMD EPYC, Intel Xeon)."]}